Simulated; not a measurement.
{"film": "RuSi", "face": "CsCl-type RuSi(110)", "precursor": "Ru(acac)3", "co_reactants": ["SiH3CH3"], "abbreviations": {"Hacac": "acetylacetone (enol), C5H8O2", "acac": "acetylacetonate, C5H7O2"}, "about": "A calculated cycle of thermal atomic layer deposition (ALD), in growth on one face of the film itself, so it says nothing of nucleation on another material. Its values are calculated, and use a measurement only where they say so. The precursor and the process may never have been tried, and volatility wasn't calculated. * marks an adsorbed species, (g) a gas and (s) a solid. Formulas show which atoms are joined, and no multiple bonds.", "caveat": "In rev-vdW-DF2's tests of this slab with Cl, CO and an adatom, a finer k-mesh than the energies' moved an energy of adsorption by up to 0.03 eV (1.5%), a wider cell (where the site was the same) by 0.02 eV (1.1%), and more held layers by 0.04 eV (2.2%), where the percentages are of those energies' mean size. The film is taken to be this form of the crystal, though it may grow in another, or be amorphous.", "series": ["Thermal ALD on CsCl-type RuSi(110) with SiH3CH3, in which the metal's precursor changes", "Thermal ALD on CsCl-type RuSi(110) from Ru(acac)3, in which the co-reactant changes", "Thermal ALD from Ru(acac)3 and SiH3CH3, in which the film or its face changes"], "conditions": "Ru(acac)3 at 10 Pa for 2 s, then SiH3CH3 at 100 Pa for 10 s, each followed by 5 s in vacuum.", "method": {"slab": "The slab was cut from the crystal at rev-vdW-DF2's lattice (a = 2.931 Å), and is 6.3 Å thick, with its lowest 50% of atoms held and Ru and Si outermost. In rev-vdW-DF2 it had the lowest surface energy of 8 endings of 5 low-index faces that aren't polar, each in its smallest cell, at chemical potentials midway between those of the film's equilibria with its two neighbouring solids.", "dft": "Plane-wave PAW DFT in our DFT code. Each adsorbed fragment and each step was calculated alone on a slab about 11 to 14 Å wide. Learned potentials proposed poses and paths, and rev-vdW-DF2 gave the structures and the adsorbates' harmonic vibrations. r²SCAN+rVV10, optB88-vdW and RPBE are single points on those. optB88-vdW is close kin to rev-vdW-DF2, so their agreement shows little. RPBE has no dispersion, and can leave a molecule unbound on those structures, which acts as a false barrier to its landing, so its kinetics means little for bulky precursors.", "network": "The steps were listed by rule: the loss of each ligand, the scissions of small fragments, chosen transfers of H and of ligands, and the ways to volatile products. A step outside that list may be faster. A metal complex or silane that any of our cycles doses is taken only in the pose in which it lands, even where a step makes it on the face. Some have a form that is lower by 0.2 to about 2 eV, so such a step can be far too slow. A larger ligand breaks down only by the one or two routes that a rough search with the learned potential PET-MAD found easiest, and takes H in one order. That choice matters: for one Ru precursor, adding other cycles' carbon fragments cut the growth 7 to 600 times, and the precursor's own deposition thousands of times.", "rates": "Harmonic transition-state theory, on the adsorbates' own modes less a saddle's lowest, with those under 50 cm⁻¹ raised to that, and ideal gases with their full entropy. There's no tunnelling, and equivalent paths count once. Diffusion and a molecule's landing in its adsorbed state are assumed to have no barrier. An atom joins or leaves a solid, with no barrier, as a bare adatom. On a flat face a lone one usually lies well above the solid, so the last ligand may leave more easily at a real step or island. A metal atom can also do so with one of the face's O, as at a kink, and in a further run with one halogen. Either can give etching, which may or may not be real. Where DFT's layers of a compound film's own elements, or of Al or Zn, gather into islands, atoms also pass straight between those and the solids, which can speed etching as well as growth, though a step's values are a lone adatom's. Other atoms first have to leave theirs.", "simulation": "Our own mean-field rate equations, with 15 sites a nm² and nothing fitted to measurements, ran from the clean face for up to 100 cycles. Residues can go on building up for thousands, so even a growth that isn't marked as still changing may later fall, or stop. By-products never return, one with a metal, Si or B but no C or H leaves no faster than its vapour pressure in that functional allows (where it isn't also a reactant, and the calculated solids and 100 Pa of O2 can make it up; RPBE's is often many powers of ten above the others', and can give false etching), and the face keeps its structure. In a cycle, residues stay on top and block the face, and a solid that their chemical potentials favour is only noted. The precursor was also run by itself, on the steps that all its cycles on this face share, and once more with its metal's carbides, nitrides, oxides and phosphides free to grow and one atomic layer of the film within reach. Any carbon of its own can also become graphite, with no barrier, in a third such run, and in no other. In those three its own O, and its N except on a nitride, are crowded as its other fragments are. No other solid has a surface of its own, so the model can miss the growth of an oxide that ends a real window. The cycles ended sooner only where they repeated exactly, or were very slow to integrate. Any others are marked as still changing if their deposit varied by over 5% plus 0.005 atoms a nm² in the last 30, unless they swing. A swing's mean can depend on the time steps. The metal and each calculated compound of the film's two elements can grow, with no barrier to nucleation or to mixing, though a bare metal atom reaches a compound only through its pure solid, and one atomic layer of the earlier film can react in each cycle, or in the whole of a reactant's run by itself. Many windows rest on that depth. Si or B that nothing takes up stays adsorbed, so its dose limits itself by assumption. Bare foreign adatoms that are under 1e-20 a site name no solid, unless the face also holds islands of them, or bare carbon chains.", "crowding": "A fragment's binding weakens as in DFT's layers of it, or of one with the same two or more atoms other than H, and steeply beyond the densest, which a small cell can make too sharp for a large ligand. Any other, and NH3, is raised by the layer's spreading pressure times its van der Waals footprint, and if it's volatile by at most its binding. Any attraction in DFT's layers is left out, unless single atoms gather into islands. A gas with a calculated vapour pressure counts as volatile above 1e-4 Pa, a sharp switch that can itself start or stop the growth. Only this cycle's own layers lend their curves, so another cycle on this face may crowd the same fragment differently. A molecule that may lie on top of the layer takes almost no room, so one that evaporates slowly can pile up past a layer. A metal complex's saddle is raised as its reactants are, and any other by the mean of its two sides. There are no hydrogen bonds between unlike species, so NH3 and H2O are hindered too much. In 5678 of our rev-vdW-DF2 calculations of a fragment or a saddle in a layer of another, made after this rule was chosen, the mean rise was 0.52 eV, and 0.80 eV by this rule, whose mean error was 0.50 eV (77% of the rises' mean size). 40% of those layers were of O, CO, Cl or F, and 75% on pure metals. A full layer can jam, since a step's products need their whole size in it, which can give a false lack of growth. Growth can be very sensitive to those sizes: making one residue 7% smaller cut one cycle's a hundredfold, and giving fragments that differ only in H their own sizes, in place of one, moved some onsets by over 200 K, in several functionals alike. The model also assumes that H crowds only H, that bare metal atoms crowd only each other, that a co-reactant's own O, N, halogen, Si, B, Al or Zn species crowd only each other (but for O beside a halide or oxide precursor), and that all the rest crowd each other. In DFT's layers those groups do crowd each other. The assumption stands in for a real layer's defects and for reactions on top of it, so the groups' amounts can add up to more than a real face holds. One further run has a single group. Where a layer was calculated in two cells, and its lone fragment binds more strongly in the wider one than in the narrower, that gain is left out, as is any smaller repulsion."}, "checks_against_measurements": ["This model missed our pass mark against published processes (70% of each outcome right, and temperatures within 50 K, better than guessing their median and 75% in order). So did an earlier version, whose cases guided its changes. It ran at its own doses, on flat faces, and is fitted to no case, but wasn't built blind to any. Growth counted, self-limited or not, at any temperature that the paper tried, unless one foreign solid stayed favoured. The figures are rev-vdW-DF2's. Its new cases are too few for a pass. Of 6 processes that grew the metal, it grew it in 3, but all of those are just old cases with one more dose. In 6 that grew an oxide or a nitride, it grew no metal, but nothing else either. For 7 precursors, its temperatures of decomposition were a mean 219 K from the published ones (42% of the absolute temperature; +162 K with its sign), or 120 K (23%; +40 K) if their carbon can become graphite, against 85 K for guessing their median. Many of the published ones are only upper bounds, and one is disputed. On the old cases, which are no test of the changes, it grew the metal in 19 of the 24 that did (RPBE in 4, and rev-vdW-DF2 in 2 if every adsorbate crowds every other), and wrongly in 3 of the 11 that didn't. It was off by 78 K (16%; +58 K) in 18 lowest reported temperatures of growth, against 47 K for guessing, and by 267 K (50%; +255 K) in 8 of decomposition, or 126 K (24%; +37 K) with graphite, against 86 K. Temperatures outside 50 to 650 °C count as those ends, and without graphite 9 of the 15 precursors didn't decompose below 650 °C. Most of the processes that grew the metal burn the ligands of Ru, Rh or Ir, and none confirms the model's growth from a chloride, or of a silicide or an aluminide.", "Against the tabulated enthalpies of 26 whole reactions of 12 precursors (halides, carbonyls and RuO₄), for each molecule of precursor, the mean absolute error was 1.57 eV (47% of the mean size) in rev-vdW-DF2, 1.59 (47%) in r²SCAN+rVV10, 1.94 (57%) in optB88-vdW and 1.76 (52%) in RPBE. Every one was too far uphill in every method, so the methods' spread doesn't show this error. VASP repeated three of them in all but RPBE, and was a further 0.05 to 0.36 eV uphill (2% to 13% of the error). In rev-vdW-DF2, 93 differences between them of over 0.3 eV (5.1 on average) were 15% off, and 95% had the right sign. So rev-vdW-DF2 missed our pass mark (0.5 eV and 15%). For 3 that burn two precursors' ligands, the mean absolute error was 5.53 eV (8.9% of the mean size) in rev-vdW-DF2, 4.46 (7.1%) in r²SCAN+rVV10, 5.67 (9.1%) in optB88-vdW and 4.88 (7.8%) in RPBE. So rev-vdW-DF2 missed our pass mark (the same).", "Against 15 barriers of small molecules on Ru, Rh, Ir and NiAl, derived from measurements (three are those of functionals that match molecular beams, one of them RPBE), the mean absolute error was 0.41 eV (46% of the mean size) in rev-vdW-DF2, 0.50 (55%) in r²SCAN+rVV10, 0.35 (39%) in optB88-vdW and 0.16 (18%) in RPBE. On average rev-vdW-DF2 put the 7 from the gas 0.56 eV (77%) too low, the 5 splittings on the surface 0.29 eV (31%) too low and the 3 recombinations 0.28 eV (22%) too high. In rev-vdW-DF2, 29 differences between them of over 0.2 eV (0.87 on average) were 58% off, and 86% had the right sign. So rev-vdW-DF2 missed our pass mark (0.2 eV and 25%, with differences under 50% off and 85% right in sign). RPBE met it. Trends between faces are barely tested. No measured case had a halogen, a precursor or a large ligand, or was on Mo or a silicide.", "Against 9 binding energies of H, O and small molecules on Ru, Rh and Ir, derived from measurements, the mean absolute error was 0.33 eV (29% of the mean size) in rev-vdW-DF2, 0.49 (43%) in r²SCAN+rVV10, 0.33 (29%) in optB88-vdW and 0.29 (25%) in RPBE. In rev-vdW-DF2, all of them were too strong. RPBE's error is mostly that of NH₃ and two alkanes, which it binds too weakly or not at all. In rev-vdW-DF2, 7 differences between them of over 0.2 eV (0.61 on average) were 25% off, and 100% had the right sign. So rev-vdW-DF2 missed our pass mark (0.2 eV and 25%, with differences under 50% off and 85% right in sign). Trends between faces are barely tested. No measured case had a halogen, a precursor or a large ligand, or was on Mo or a compound."], "this_network": {"fragments": 72, "steps": {"with a saddle": 102, "with no saddle on their lowest proposed path": 1, "with an estimated top": 3}, "layers": 15}, "how_steps_are_given": "Each functional's list is the reaction energy and the barrier (electronic, in eV), and log10 of the rate constant per second at 200, 300 and 400 °C. All are for the bare face, and count from reactants that lie apart, so crowding changes them. A rate is the constant times each reactant's coverage, and a landing's is for one site at its dose's pressure. The bonds and the prefactor are rev-vdW-DF2's, and the prefactor goes with the electronic barrier at 300 °C. The lists of fastest steps rank only scissions, chosen transfers and desorption, and not additions or most other reverse steps, which may be faster.", "cycle": {"simulation": "rev-vdW-DF2's at 400 °C", "outcome": "no growth of RuSi, with solid SiC favoured", "route": "A closed route for one unit of film, which doesn't run at any useful rate. It's pieced together from the commonest steps in any of that simulation's cycles, with a preference for taking up a co-reactant and for ordinary by-products.", "net": {"reaction": "Ru(acac)3(g) + SiH3CH3(g) → RuSi(s) + 2 CH2CCCCH2(g) + 6 CO(g) + 19/2 H2(g)", "electronic energy, and free energy at 200, 300 and 400 °C with each gas at 1 bar, in eV": {"rev-vdW-DF2": [16.11, 3.18, 0.98, -1.24], "r²SCAN+rVV10": [18.01, 5.08, 2.88, 0.66], "optB88-vdW": [16.03, 3.1, 0.89, -1.32], "RPBE": [13.63, 0.7, -1.5, -3.71]}, "agreement": "The functionals disagree on the sign at 300 °C, where they differ by up to 4.38 eV, or 280% of its mean size.", "by_other_methods": {"about": "Enthalpy at 298 K, partly from measurement. The gases and the solid's free atoms are in each method, in Gaussians, with rev-vdW-DF2's vibrations. The atoms condense by their elements' measured enthalpies of sublimation (CRC Handbook, 2000), and a compound forms from its elements in rev-vdW-DF2. It has no spin–orbit coupling, whose lowering of a heavy atom would put deposition further downhill. No rate or simulation uses it. Against the tabulated enthalpies of 12 reductions of gaseous halides and oxides by H₂, the mean absolute error was 0.46 eV (20% of the mean size) in ωB97M-V, 0.55 (23%) in ωB97M(2) and 0.35 (15%) in CCSD(T). So ωB97M-V missed our pass mark (0.5 eV and 15%). On the 26 reactions by which the slabs' methods were checked, the mean absolute error was 0.72 eV (21% of the mean size) in ωB97M-V, 0.85 (25%) in ωB97M(2) and 0.32 (9.4%) in CCSD(T). On the 3 that burn ligands, the mean absolute error was 1.68 eV (2.7% of the mean size) in ωB97M-V, 1.68 (2.7%) in ωB97M(2) and 0.32 (2.1%) in CCSD(T) (on the 1 that gave a value). No scored case had Rh or Ir.", "enthalpy_at_25_°C_eV": {"ωB97M-V": 13.13, "ωB97M(2)": 13.35}}}, "doses": [{"dose": "Ru(acac)3", "sum": "Ru(acac)3(g) + Si* → RuSi(s) + 19/2 H2(g) + 2 CHC* + 11/2 C2* + 6 O*", "steps": [{"step": "Ru(acac)3(g) → Ru(acac)3*", "rev-vdW-DF2": [0.0, 3.6, 3.6, 2.8], "r²SCAN+rVV10": [-1.4, 0.0, 3.6, 3.6, 3.5], "optB88-vdW": [-1.32, 0.0, 3.6, 3.6, 3.3], "RPBE": [2.08, 2.08, -28.8, -24.9, -22.1]}, {"step": "Ru(acac)3* → Ru(acac)2* + acac*", "note": "Its top is the highest of several saddles.", "rev-vdW-DF2": [-1.48, 0.45, 8.8, 9.7, 10.3], "r²SCAN+rVV10": [-1.52, 0.36, 9.8, 10.5, 11.0], "optB88-vdW": [-1.39, 0.41, 9.3, 10.1, 10.6], "RPBE": [-1.03, 0.47, 8.7, 9.6, 10.2], "log10_prefactor": 13.7}, {"step": "Ru(acac)2* → Ru(acac)* + acac*", "note": "Its top is the highest of several saddles.", "rev-vdW-DF2": [0.38, 0.99, 2.4, 4.2, 5.4], "r²SCAN+rVV10": [0.51, 0.95, 2.9, 4.6, 5.8], "optB88-vdW": [0.32, 0.9, 3.4, 5.0, 6.2], "RPBE": [-0.53, 0.86, 3.8, 5.3, 6.4], "log10_prefactor": 12.9}, {"step": "Ru(acac)* → Ru(CH3C(O)CC(CH3)O)* + H*", "rev-vdW-DF2": [0.1, 0.99, 3.3, 4.8, 5.9], "r²SCAN+rVV10": [0.12, 1.11, 2.1, 3.8, 5.1], "optB88-vdW": [0.28, 1.03, 2.8, 4.4, 5.6], "RPBE": [0.83, 1.64, -3.6, -0.9, 1.1], "log10_prefactor": 13.5}, {"step": "Ru(CH3C(O)CC(CH3)O)* → Ru* + CH3C(O)CC(CH3)O*", "rev-vdW-DF2": [0.54, 5.3, 6.6, 7.5], "r²SCAN+rVV10": [0.51, 0.7, 4.9, 6.2, 7.1], "optB88-vdW": [0.28, 0.36, 8.4, 9.1, 9.6], "RPBE": [0.32, 0.63, 5.6, 6.8, 7.6], "log10_prefactor": 12.3}, {"step": "acac* → CH3C(O)CC(CH3)O* + H*", "times": "2", "rev-vdW-DF2": [-0.08, 0.59, 8.6, 9.5, 10.1], "r²SCAN+rVV10": [0.0, 0.64, 8.0, 9.0, 9.7], "optB88-vdW": [-0.17, 0.62, 8.2, 9.2, 9.9], "RPBE": [-0.27, 0.44, 10.2, 10.8, 11.3], "log10_prefactor": 14.7}, {"step": "CH3C(O)CC(CH3)O* → CH3C(C)O* + CH3CO*", "times": "3", "rev-vdW-DF2": [0.5, 1.01, 2.0, 3.8, 5.0], "r²SCAN+rVV10": [0.52, 0.99, 2.2, 3.9, 5.1], "optB88-vdW": [0.61, 1.16, 0.3, 2.4, 3.8], "RPBE": [0.81, 1.55, -3.8, -1.0, 0.9], "log10_prefactor": 12.6}, {"step": "CH3C(C)O* → CH3CC* + O*", "times": "3", "rev-vdW-DF2": [0.02, 0.78, 5.3, 6.7, 7.7], "r²SCAN+rVV10": [-0.2, 0.67, 6.5, 7.7, 8.6], "optB88-vdW": [0.12, 0.88, 4.3, 5.9, 7.0], "RPBE": [0.18, 0.9, 4.0, 5.7, 6.8], "log10_prefactor": 13.6}, {"step": "CH3CO* → CH3C* + O*", "times": "3", "rev-vdW-DF2": [-0.2, 1.13, 0.5, 2.5, 3.9], "r²SCAN+rVV10": [-0.33, 1.1, 0.8, 2.7, 4.1], "optB88-vdW": [-0.23, 1.12, 0.6, 2.5, 3.9], "RPBE": [0.19, 1.51, -3.6, -0.9, 1.0], "log10_prefactor": 12.4}, {"step": "CH3CC* → CH2CC* + H*", "times": "3", "rev-vdW-DF2": [0.5, 1.27, 0.4, 2.5, 3.9], "r²SCAN+rVV10": [0.56, 1.37, -0.7, 1.6, 3.2], "optB88-vdW": [0.47, 1.31, 0.0, 2.1, 3.6], "RPBE": [0.55, 1.43, -1.3, 1.1, 2.7], "log10_prefactor": 13.6}, {"step": "CH2CC* → CH2C* + C*", "times": "3", "rev-vdW-DF2": [0.08, 1.48, -3.0, -0.3, 1.6], "r²SCAN+rVV10": [-0.04, 1.4, -2.2, 0.3, 2.1], "optB88-vdW": [0.13, 1.59, -4.2, -1.3, 0.7], "RPBE": [0.53, 1.86, -7.1, -3.7, -1.3], "log10_prefactor": 12.6}, {"step": "CH3C* → CH2C* + H*", "times": "3", "rev-vdW-DF2": [0.04, 0.46, 8.7, 9.4, 9.9], "r²SCAN+rVV10": [0.0, 0.41, 9.2, 9.8, 10.2], "optB88-vdW": [0.09, 0.54, 7.8, 8.7, 9.2], "RPBE": [0.19, 0.6, 7.2, 8.2, 8.8], "log10_prefactor": 13.4}, {"step": "CH2C* → CHC* + H*", "times": "6", "rev-vdW-DF2": [0.85, 1.44, -0.5, 2.0, 3.7], "r²SCAN+rVV10": [0.84, 1.44, -0.5, 2.0, 3.7], "optB88-vdW": [0.92, 1.54, -1.6, 1.1, 2.9], "RPBE": [0.91, 1.51, -1.3, 1.3, 3.2], "log10_prefactor": 14.6}, {"step": "CHC* → C2* + H*", "times": "4", "rev-vdW-DF2": [0.86, 1.57, -2.7, 0.1, 2.0], "r²SCAN+rVV10": [0.96, 1.71, -4.2, -1.2, 0.9], "optB88-vdW": [0.74, 1.4, -0.9, 1.5, 3.2], "RPBE": [0.86, 1.6, -3.0, -0.2, 1.7], "log10_prefactor": 13.8}, {"step": "2 C* → C2*", "times": "3/2", "note": "Its top isn't a converged saddle, but is held where a learned potential's was.", "rev-vdW-DF2": [-0.04, 0.5, 2.7, 4.3], "r²SCAN+rVV10": [0.17, 1.46, -2.1, 0.6, 2.5], "optB88-vdW": [-0.14, 1.2, 0.7, 2.9, 4.4], "RPBE": [-0.55, 1.02, 2.6, 4.4, 5.7], "log10_prefactor": 13.4}, {"step": "2 H* → H2*", "times": "19/2", "rev-vdW-DF2": [0.1, 0.2, 10.9, 11.2, 11.5], "r²SCAN+rVV10": [0.07, 0.17, 11.2, 11.5, 11.7], "optB88-vdW": [0.12, 0.24, 10.4, 10.8, 11.2], "RPBE": [0.05, 0.16, 11.3, 11.6, 11.8], "log10_prefactor": 12.9}, {"step": "H2* → H2(g)", "times": "19/2", "rev-vdW-DF2": [0.35, 0.35, 11.5, 12.1, 12.4], "r²SCAN+rVV10": [0.48, 0.48, 10.1, 10.9, 11.4], "optB88-vdW": [0.26, 0.26, 12.5, 12.8, 13.1], "RPBE": [0.13, 0.13, 13.0, 13.1, 13.1], "log10_prefactor": 15.1}, {"step": "Ru* → Ru(s)", "reaction_energy_eV": {"rev-vdW-DF2": -1.86, "r²SCAN+rVV10": -1.65, "optB88-vdW": -1.77, "RPBE": -1.63}}, {"step": "Ru(s) + Si* → RuSi(s)", "reaction_energy_eV": {"rev-vdW-DF2": -1.31, "r²SCAN+rVV10": -1.58, "optB88-vdW": -1.2, "RPBE": -1.47}}]}, {"dose": "SiH3CH3", "sum": "SiH3CH3(g) + 2 CHC* + 11/2 C2* + 6 O* → 2 CH2CCCCH2(g) + 6 CO(g) + Si*", "steps": [{"step": "SiH3CH3(g) → SiH3CH3*", "rev-vdW-DF2": [-1.65, 0.0, 5.1, 5.0, 5.0], "r²SCAN+rVV10": [-1.86, 0.0, 5.1, 5.0, 5.0], "optB88-vdW": [-1.47, 0.0, 5.1, 5.0, 5.0], "RPBE": [-0.89, 0.0, 5.1, 5.0, 5.0]}, {"step": "SiH3CH3* → SiH2CH3* + H*, with no saddle by assumption", "note": "Many starts of SiH3CH3* fell apart as they relaxed on the learned potential PET-MAD, so the simulation lets it split and rejoin with no saddle, beside any path that has one. DFT didn't test that.", "reaction_energy_eV": {"rev-vdW-DF2": 0.02, "r²SCAN+rVV10": 0.06, "optB88-vdW": -0.01, "RPBE": 0.04}}, {"step": "SiH2CH3* → SiHCH3* + H*", "rev-vdW-DF2": [0.23, 0.56, 8.3, 9.2, 9.9], "r²SCAN+rVV10": [0.17, 0.54, 8.5, 9.4, 10.0], "optB88-vdW": [0.32, 0.68, 7.0, 8.1, 9.0], "RPBE": [0.3, 0.66, 7.2, 8.3, 9.1], "log10_prefactor": 14.1}, {"step": "SiHCH3* → SiCH3* + H*", "rev-vdW-DF2": [0.04, 0.36, 10.5, 11.1, 11.6], "r²SCAN+rVV10": [0.08, 0.45, 9.6, 10.3, 10.9], "optB88-vdW": [0.04, 0.39, 10.3, 10.9, 11.4], "RPBE": [0.04, 0.39, 10.3, 10.9, 11.4], "log10_prefactor": 14.3}, {"step": "SiCH3* → CH3* + Si*", "rev-vdW-DF2": [0.99, 1.44, -3.1, -0.5, 1.4], "r²SCAN+rVV10": [1.19, 1.65, -5.4, -2.4, -0.2], "optB88-vdW": [0.97, 1.41, -2.8, -0.2, 1.6], "RPBE": [1.68, -5.7, -2.6, -0.4], "log10_prefactor": 12.2}, {"step": "C2* → 2 C*", "times": "7/2", "note": "Its top isn't a converged saddle, but is held where a learned potential's was.", "rev-vdW-DF2": [0.04, -0.1, 2.1, 3.7], "r²SCAN+rVV10": [-0.17, 1.29, -0.5, 1.9, 3.5], "optB88-vdW": [0.14, 1.34, -1.0, 1.4, 3.1], "RPBE": [0.55, 1.57, -3.5, -0.6, 1.4], "log10_prefactor": 13.2}, {"step": "CH3* → CH2* + H*", "rev-vdW-DF2": [0.42, 0.7, 5.7, 6.7, 7.5], "r²SCAN+rVV10": [0.35, 0.63, 6.4, 7.3, 8.0], "optB88-vdW": [0.51, 0.82, 4.4, 5.6, 6.5], "RPBE": [0.71, 0.94, 3.1, 4.6, 5.6], "log10_prefactor": 12.9}, {"step": "CH2* → CH* + H*", "rev-vdW-DF2": [0.05, 0.24, 11.1, 11.5, 11.7], "r²SCAN+rVV10": [0.11, 0.29, 10.6, 11.0, 11.3], "optB88-vdW": [0.05, 0.27, 10.8, 11.2, 11.5], "RPBE": [0.11, 0.28, 10.7, 11.2, 11.5], "log10_prefactor": 13.6}, {"step": "CH* → C* + H*", "rev-vdW-DF2": [0.42, 1.08, 3.0, 4.8, 6.1], "r²SCAN+rVV10": [0.34, 1.17, 2.0, 4.0, 5.4], "optB88-vdW": [0.44, 1.0, 3.9, 5.5, 6.7], "RPBE": [0.61, 1.19, 1.8, 3.8, 5.2], "log10_prefactor": 14.3}, {"step": "C2* + H* → CHC*", "times": "2", "rev-vdW-DF2": [-0.86, 0.71, 5.2, 6.5, 7.4], "r²SCAN+rVV10": [-0.96, 0.75, 4.8, 6.1, 7.1], "optB88-vdW": [-0.74, 0.66, 5.7, 6.9, 7.7], "RPBE": [-0.86, 0.74, 4.8, 6.2, 7.1], "log10_prefactor": 12.7}, {"step": "CHC* + H* → CH2C*", "times": "4", "rev-vdW-DF2": [-0.85, 0.59, 6.3, 7.4, 8.2], "r²SCAN+rVV10": [-0.84, 0.6, 6.2, 7.3, 8.1], "optB88-vdW": [-0.92, 0.62, 5.9, 7.1, 7.9], "RPBE": [-0.91, 0.6, 6.2, 7.3, 8.1], "log10_prefactor": 12.6}, {"step": "CH2C* + C* → CH2CC*", "times": "2", "rev-vdW-DF2": [-0.08, 1.39, -1.5, 1.0, 2.8], "r²SCAN+rVV10": [0.04, 1.44, -2.1, 0.6, 2.4], "optB88-vdW": [-0.13, 1.46, -2.2, 0.5, 2.4], "RPBE": [-0.53, 1.33, -0.9, 1.6, 3.3], "log10_prefactor": 13.3}, {"step": "CH2CC* + CH2C* → CH2CCCCH2*", "times": "2", "rev-vdW-DF2": [0.22, 1.02, 2.4, 4.2, 5.6], "r²SCAN+rVV10": [0.19, 1.1, 1.5, 3.5, 5.0], "optB88-vdW": [0.29, 1.03, 2.2, 4.1, 5.5], "RPBE": [0.34, 1.01, 2.5, 4.3, 5.6], "log10_prefactor": 13.2}, {"step": "CH2CCCCH2* → CH2CCCCH2(g)", "times": "2", "rev-vdW-DF2": [2.5, 2.5, -6.6, -2.1, 1.1], "r²SCAN+rVV10": [2.78, 2.78, -9.6, -4.6, -1.1], "optB88-vdW": [2.29, 2.29, -4.4, -0.3, 2.6], "RPBE": [0.91, 0.91, 10.3, 11.8, 12.9], "log10_prefactor": 19.9}, {"step": "C* + O* → CO*", "times": "6", "rev-vdW-DF2": [-0.97, 1.85, -6.1, -2.7, -0.3], "r²SCAN+rVV10": [-0.8, 2.07, -8.4, -4.6, -1.9], "optB88-vdW": [-0.95, 1.83, -5.9, -2.5, -0.1], "RPBE": [-1.68, 1.66, -4.0, -1.0, 1.2], "log10_prefactor": 13.6}, {"step": "CO* → CO(g)", "times": "6", "rev-vdW-DF2": [1.77, 1.77, -2.3, 0.8, 3.0], "r²SCAN+rVV10": [1.87, 1.87, -3.4, -0.1, 2.2], "optB88-vdW": [1.72, 1.72, -1.7, 1.3, 3.4], "RPBE": [1.4, 1.4, 1.7, 4.1, 5.7], "log10_prefactor": 16.4}]}]}, "competing_reactions": {"fastest_steps_of_each_reactant_and_ligand": {"Ru(acac)3*": [{"step": "Ru(acac)3* → Ru(acac)3(g)", "rev-vdW-DF2": [10.1, 12.3, 13.1], "r²SCAN+rVV10": [1.4, 1.4, 8.4, 11.0, 12.7], "optB88-vdW": [1.32, 1.32, 9.3, 11.7, 13.1], "RPBE": [-2.08, 0.0, 13.0, 13.1, 13.1], "log10_prefactor": 23.3}, {"step": "Ru(acac)3* → Ru(acac)2* + acac*", "values": "as above"}, {"step": "Ru(acac)3* → Ru(CH3C(O)CC(CH3)O)(acac)2* + H*", "rev-vdW-DF2": [-1.22, 0.84, 6.3, 7.6, 8.6], "r²SCAN+rVV10": [-1.28, 0.92, 5.4, 6.9, 8.0], "optB88-vdW": [-1.29, 0.88, 5.8, 7.2, 8.3], "RPBE": [-0.96, 0.88, 5.8, 7.3, 8.3], "log10_prefactor": 15.0}], "SiH3CH3*": [{"step": "SiH3CH3* → SiH2CH3* + H*, with no saddle by assumption", "values": "as above"}, {"step": "SiH3CH3* → SiH2CH3* + H*", "rev-vdW-DF2": [0.02, 0.36, 10.0, 10.6, 11.1], "r²SCAN+rVV10": [0.06, 0.45, 9.1, 9.9, 10.4], "optB88-vdW": [-0.01, 0.36, 10.0, 10.6, 11.1], "RPBE": [0.04, 0.4, 9.5, 10.2, 10.7], "log10_prefactor": 13.8}, {"step": "SiH3CH3* → SiH3CH3(g)", "rev-vdW-DF2": [1.65, 1.65, -0.8, 2.2, 4.2], "r²SCAN+rVV10": [1.86, 1.86, -3.0, 0.4, 2.7], "optB88-vdW": [1.47, 1.47, 1.2, 3.8, 5.6], "RPBE": [0.89, 0.89, 7.3, 8.9, 10.0], "log10_prefactor": 16.7}], "acac*": [{"step": "acac* → CH3C(O)CC(CH3)O* + H*", "values": "as above"}]}, "the_precursor_alone": {"about": "One dose and purge of the precursor on the clean face at 400 °C, in rev-vdW-DF2's simulation.", "gases_given_off_less_taken_up_per_nm2": {"H2(g)": 2.7, "Ru(acac)3(g)": -0.27, "CO(g)": 0.031, "CH3CHO(g)": 0.027, "C2H2(g)": 0.025}, "left_on_each_nm2": {"C2*": 1.7, "O*": 1.5, "C*": 0.45}, "one_of_its_routes": "3 RuSi(s) + Ru(acac)3(g) → Ru4Si3(s) + 21/2 H2(g) + 15/2 C2* + 6 O*", "steps": [{"step": "Ru(acac)3(g) → Ru(acac)3*", "values": "as above"}, {"step": "Ru(acac)3* → Ru(acac)2* + acac*", "values": "as above"}, {"step": "Ru(acac)2* → Ru(acac)* + acac*", "values": "as above"}, {"step": "Ru(acac)* → Ru(CH3C(O)CC(CH3)O)* + H*", "values": "as above"}, {"step": "Ru(CH3C(O)CC(CH3)O)* → Ru* + CH3C(O)CC(CH3)O*", "values": "as above"}, {"step": "acac* → CH3C(O)CC(CH3)O* + H*", "times": "2", "values": "as above"}, {"step": "CH3C(O)CC(CH3)O* → CH3CCC(CH3)O* + O*", "times": "3", "rev-vdW-DF2": [-0.03, 1.03, 2.1, 3.8, 5.1], "r²SCAN+rVV10": [-0.16, 0.92, 3.2, 4.8, 5.9], "optB88-vdW": [0.05, 1.18, 0.5, 2.5, 4.0], "RPBE": [0.46, 1.62, -4.2, -1.3, 0.7], "log10_prefactor": 12.9}, {"step": "CH3CCC(CH3)O* → CH3C(O)CCCH2* + H*", "times": "3", "rev-vdW-DF2": [0.38, 0.73, 6.2, 7.3, 8.1], "r²SCAN+rVV10": [0.28, 0.63, 7.2, 8.2, 8.9], "optB88-vdW": [0.54, 0.92, 4.2, 5.7, 6.8], "RPBE": [0.58, 0.93, 4.1, 5.6, 6.7], "log10_prefactor": 13.8}, {"step": "CH3C(O)CCCH2* → CH3CCCCH2* + O*", "times": "3", "rev-vdW-DF2": [0.41, 1.15, 1.4, 3.5, 4.9], "r²SCAN+rVV10": [0.35, 1.17, 1.2, 3.3, 4.8], "optB88-vdW": [0.39, 1.1, 2.0, 4.0, 5.4], "RPBE": [0.72, 0.8, 3.0, 4.5], "log10_prefactor": 13.6}, {"step": "CH3CCCCH2* → CH2CCCCH2* + H*", "times": "3", "rev-vdW-DF2": [0.32, 0.78, 5.7, 6.9, 7.8], "r²SCAN+rVV10": [0.28, 0.78, 5.7, 6.9, 7.8], "optB88-vdW": [0.38, 0.89, 4.5, 6.0, 7.0], "RPBE": [0.49, 0.94, 4.0, 5.5, 6.6], "log10_prefactor": 13.8}, {"step": "CH2CCCCH2* → CH2CC* + CH2C*", "times": "3", "rev-vdW-DF2": [-0.22, 0.8, 5.4, 6.8, 7.9], "r²SCAN+rVV10": [-0.19, 0.91, 4.2, 5.9, 7.0], "optB88-vdW": [-0.29, 0.74, 6.0, 7.4, 8.3], "RPBE": [-0.34, 0.67, 6.8, 8.0, 8.9], "log10_prefactor": 13.9}, {"step": "CH2CC* → CH2C* + C*", "times": "3", "values": "as above"}, {"step": "CH2C* → CHC* + H*", "times": "6", "values": "as above"}, {"step": "CHC* → C2* + H*", "times": "6", "values": "as above"}, {"step": "2 C* → C2*", "times": "3/2", "values": "as above"}, {"step": "2 H* → H2*", "times": "21/2", "values": "as above"}, {"step": "H2* → H2(g)", "times": "21/2", "values": "as above"}, {"step": "Ru* → Ru(s)", "values": "as above"}, {"step": "4 RuSi(s) → Ru4Si3(s) + Si*", "times": "3/4", "reaction_energy_eV": {"rev-vdW-DF2": 1.35, "r²SCAN+rVV10": 1.62, "optB88-vdW": 1.16, "RPBE": 1.5}}, {"step": "4/3 Ru(s) + Si* → 1/3 Ru4Si3(s)", "times": "3/4", "reaction_energy_eV": {"rev-vdW-DF2": -1.29, "r²SCAN+rVV10": -1.57, "RPBE": -1.47}}]}, "by_thermodynamics": {"about": "Each reactant's most favourable overall reaction by itself or with the film, whatever its rate, among the calculated solids and this network's gases, by rev-vdW-DF2's free energy at 300 °C.", "Ru(acac)3": {"reaction": "3 RuSi(s) + Ru(acac)3(g) → 3 SiO2(s) + 4 Ru(s) + 39/4 C(s) + 21/4 CH4(g)", "electronic energy, and free energy at 200, 300 and 400 °C with each gas at 1 bar, in eV": {"rev-vdW-DF2": [-15.45, -17.51, -17.87, -18.21], "r²SCAN+rVV10": [-16.21, -18.27, -18.63, -18.97], "optB88-vdW": [-16.52, -18.58, -18.94, -19.27], "RPBE": [-13.16, -15.22, -15.58, -15.92]}, "agreement": "The functionals agree on the sign at 300 °C, where they differ by up to 3.36 eV, or 19% of its mean size."}, "SiH3CH3": {"reaction": "2 RuSi(s) + SiH3CH3(g) → Ru2Si3(s) + H2(g) + CH4(g)", "electronic energy, and free energy at 200, 300 and 400 °C with each gas at 1 bar, in eV": {"rev-vdW-DF2": [-1.07, -1.46, -1.54, -1.63], "r²SCAN+rVV10": [-0.93, -1.32, -1.41, -1.49], "optB88-vdW": [-1.06, -1.45, -1.53, -1.62], "RPBE": [-0.89, -1.28, -1.36, -1.45]}, "agreement": "The functionals agree on the sign at 300 °C, where they differ by up to 0.18 eV, or 12% of its mean size."}}, "decomposition_in_the_gas": {"method": "Single points in Gaussian bases in our DFT code, on PBE0-D3(BJ) structures, for the single steps that a search with the learned potential OrbMol-v2 found likeliest. Saddles have transition-state theory's rates, and bonds that break without one a ceiling, from rejoining at every collision. The rates are for 10 Pa of the vapour in 100 Pa of N2, and are forward ones alone, so less is lost where the products rejoin. Surfaces, chains and routes of several steps aren't counted, and can be far faster. Against 5 measured rates of silanes' and aluminium alkyls' eliminations at high pressure, the rates were off by a mean factor of 18.1 in ωB97M-V, 19.8 in PBE0-D3(BJ) and 86.0 in r²SCAN-D4. As free-energy barriers, in ωB97M-V, 8 differences between them of over 0.2 eV (0.68 on average) were 29% off, and 100% had the right sign. So ωB97M-V missed our pass mark (tenfold, with differences under 50% off and 85% right in sign). No transition metal's rate was checked, nor the slowing at low pressure. These rates aren't in the simulation.", "Ru(acac)3": {"fastest_at_400_°C": "Ru(acac)3 → Ru(CH3C(O)CHCO)(acac)2 + CH3", "log10 of a ceiling on the calculated channels' forward rate per second at 200, 300 and 400 °C": {"ωB97M-V": [-11.2, -6.0, -2.2], "PBE0-D3(BJ)": [-10.8, -5.5, -1.7], "r²SCAN-D4": [-7.6, -3.1, 0.1], "ωB97M(2)": [-9.3, -4.5, -1.1]}}, "SiH3CH3": {"fastest_at_400_°C": "SiH3CH3 → SiHCH3 + H2", "doubts": ["This molecule is one of the check's. At 915 °C and high pressure, ωB97M-V's rate for single molecules is 1.8 times too slow."], "log10 of the calculated channels' forward rate per second at 200, 300 and 400 °C": {"ωB97M-V": [-14.1, -9.2, -5.7], "PBE0-D3(BJ)": [-12.9, -8.2, -4.9], "r²SCAN-D4": [-12.6, -7.9, -4.7], "ωB97M(2)": [-15.1, -10.0, -6.4], "CCSD(T)": [-14.6, -9.5, -6.0]}}}}, "simulated_growth": {"about": "Simulated every 25 °C. Growth is the metal's atoms a nm² in the last cycle, and counts from 0.15. It's unlimited, as in chemical vapour deposition, if it's over 30 or if a dose of the precursor by itself still deposits over a quarter as much after 200 to 1,900 s of it, on the shared steps, which lack any traps or routes that this cycle's add. That deposit may then still be changing, by tenfold or more. What one reactant deposits otherwise is named at about that share, and etching is a net loss of the metal. Such rates assume an endless supply of gas. Self-limited growth needn't be saturated, since the cycle may clear the residues that stop a reactant by itself. A window is where growth is self-limited, the metal's share of the deposit is within 9 at.% of the film's, the precursor doesn't go on depositing with its residues, and no foreign solid is named. One is named only if it's favoured at the end of every dose (in unlimited growth, of the precursor's), among the elements and the incomplete set of compounds, nearly all binary, that were calculated. The face also has to hold over one atom a nm² of each of its foreign elements, even if only in whole ligands, so a solid may be favoured within a window too. Of several, the one that gains most for each of its atoms is named, though another may be more stable. All four functionals put every checked deposition from a halide, a carbonyl or RuO4 too far uphill, by about half of its enthalpy's mean size, so a lack of growth, or etching, may be false even where they agree.", "doubt": "The precursor's carbon has no sink in the model's main runs, so any that stays shuts the face, and limits the growth by assumption. A lack of deposition by the precursor alone, or a window's upper end, is therefore no sign that it's stable. In the other limit, if its carbon can also become graphite with no barrier, which may be too easy, the precursor alone still stops up to 650 °C in rev-vdW-DF2. Other residues, or fragments that don't reach bare C, can still shut the face, so that is no sign of stability either. Near or below the simulated amounts of O*, DFT's layers rebuild the face or react, so their saturation is unsure, and a real face may go on reacting.", "rev-vdW-DF2": {"outcomes": {"50 to 150 °C": "no growth of RuSi, with solid C favoured", "175 to 375 °C": "no growth of RuSi, with solid SiO2 favoured", "400 to 650 °C": "no growth of RuSi, with solid SiC favoured"}, "°C": [100, 150, 200, 250, 300, 350, 400], "Ru in a cycle": [0, 0, 0, 0, 0, 0, 0], "Si in a cycle": [0, 0, 0, 0, 0, 0, 0], "Ru from the precursor alone, with no sink for its carbon": [0, 0, 0, 0, 0, 0, 0], "Ru from the precursor alone, if its residues can form solids, and its carbon graphite, with no barrier": [0, 0, 0, 0, 0, 0, 0], "C left in broken ligands by its first dose": [11, 12, 9.3, 9.0, 7.7, 5.4, 3.9], "at_400_°C_where_the_cycles_give_no_growth": {"left_on_each_nm2": {"Si*": 14, "C2*": 3.8, "O*": 0.5, "C*": 0.065}, "most_limiting_step": "C2H2* → C2H2(g), in the dose and purge of SiH3CH3. Its barrier on the bare face is 1.87 eV. Made ten times faster both ways, it raises the growth a few cycles later from 0.0013 to 0.002, the most of 1 tried that pile up no residue. Over the last 20 of 200 more cycles the mean growth is 0.0095 with that haste, and 0.00034 without."}}, "r²SCAN+rVV10": {"outcomes": {"50 to 175 °C": "no growth of RuSi, with solid C favoured", "200 to 425 °C": "no growth of RuSi, with solid SiO2 favoured", "450 to 650 °C": "no growth of RuSi, with solid SiC favoured"}, "°C": [100, 150, 200, 250, 300, 350, 400], "Ru in a cycle": [0, 0, 0, 0, 0, 0, 0], "Si in a cycle": [0, 0.0061, 0, 0, 0, 0, 0], "Ru from the precursor alone, with no sink for its carbon": [0, 0, 0, 0, 0, 0, 0], "Ru from the precursor alone, if its residues can form solids, and its carbon graphite, with no barrier": [0, 0, 0, 0, 0.011, 0, 0], "C left in broken ligands by its first dose": [13, 13, 8.6, 8.8, 8.7, 7.1, 5.5], "at_400_°C_where_the_cycles_give_no_growth": {"left_on_each_nm2": {"Si*": 14, "C2*": 2.9, "O*": 2.5, "CHC*": 0.17}, "most_limiting_step": "C* + O* → CO*, in the dose and purge of SiH3CH3. Its barrier on the bare face is 2.07 eV. Made ten times faster both ways, it raises the growth a few cycles later from 0.00097 to 0.0045, the most of 2 tried that pile up no residue. Over the last 20 of 200 more cycles the mean growth is 0.0044 with that haste, and 0.001 without."}}, "optB88-vdW": {"outcomes": {"50 to 125 °C": "no growth of RuSi, with solid C favoured", "150 to 425 °C": "no growth of RuSi, with solid SiO2 favoured", "450 to 650 °C": "no growth of RuSi, with solid SiC favoured"}, "°C": [100, 150, 200, 250, 300, 350, 400], "Ru in a cycle": [0, 0, 0, 0, 0, 0, 0], "Si in a cycle": [0.011, 0, 0, 0, 0, 0, 0], "Ru from the precursor alone, with no sink for its carbon": [0, 0, 0, 0, 0, 0, 0], "Ru from the precursor alone, if its residues can form solids, and its carbon graphite, with no barrier": [0, 0, 0.0057, 0, 0, 0.0056, 0], "C left in broken ligands by its first dose": [12, 11, 8.6, 8.8, 9.0, 8.0, 6.3], "at_400_°C_where_the_cycles_give_no_growth": {"left_on_each_nm2": {"Si*": 14, "C2*": 3.3, "O*": 2.5}, "most_limiting_step": "None was found within a few cycles, but making CHC* + H* → C2H2* ten times faster both ways helps later. Over the last 20 of 200 more cycles the mean growth is 0.00051 with that haste, and 0.0003 without. No other step was followed so long."}}, "RPBE": {"outcomes": {"50 to 250 °C": "no growth of RuSi, with solid C favoured", "275 to 650 °C": "no growth of RuSi"}, "°C": [100, 150, 200, 250, 300, 350, 400], "Ru in a cycle": [0, 0, 0, 0, 0, 0, 0], "Si in a cycle": [0, 0, 0, 0, 0, 0, 0], "Ru from the precursor alone, with no sink for its carbon": [0, 0, 0, 0, 0, 0, 0], "Ru from the precursor alone, if its residues can form solids, and its carbon graphite, with no barrier": [0, 0, 0, 0, 0, 0, 0], "C left in broken ligands by its first dose": [0, 0, 0, 0, 0, 0, 0], "at_400_°C_where_the_cycles_give_no_growth": {"left_on_each_nm2": {"Si*": 14, "C2*": 0.28}}}, "rev-vdW-DF2, if every adsorbate crowds every other": {"50 °C": "no growth of RuSi", "75 °C": "no growth of RuSi, with solid C favoured", "100 to 150 °C": "no growth of RuSi, with solid SiO2 favoured", "175 to 225 °C": "no growth of RuSi, with solid C favoured", "250 to 425 °C": "no growth of RuSi, with solid SiO2 favoured", "450 to 650 °C": "no growth of RuSi"}}, "one_simulated_cycle": {"about": "Cycle 100 of rev-vdW-DF2's simulation at 400 °C, on each nm². Only the largest amounts are given.", "doses": [{"dose": "Ru(acac)3", "gases_given_off_less_taken_up": {"H2(g)": 0.0085}, "left_after_its_purge": {"Si*": 14, "C2*": 3.8, "O*": 0.51, "C*": 0.062}, "change_in_solids": {}}, {"dose": "SiH3CH3", "gases_given_off_less_taken_up": {"H2(g)": 0.0095, "CO(g)": 0.0083}, "left_after_its_purge": {"Si*": 14, "C2*": 3.8, "O*": 0.5, "C*": 0.065}, "change_in_solids": {}}]}, "simulated_window_up_to_400_°C": {"rev-vdW-DF2": "none", "r²SCAN+rVV10": "none", "optB88-vdW": "none", "RPBE": "none", "agreement": "No functional has one.", "rev-vdW-DF2, if every adsorbate crowds every other": "none"}}